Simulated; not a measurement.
{"formula": "Y3Mg2Zn", "space_group": "P4/mmm", "property": "magnetic ground state among collinear orders", "method": {"name": "r²SCAN", "program": "dft", "known_error": "On metals with no moment on V to Ni or in an f shell in our tests, it told rightly whether a magnet has a net moment or is an antiferromagnet in 4 of 7, gave moments to 7 of 18 that have no magnetic order, and made weak magnets' moments several times too large. Its competing phases and elements may have used any of our builds. Put on one zero, their energies agreed within 0.13 meV per atom in nine of ten, but about one magnetic run in fifty ended in another state."}, "notes": ["The moments are spins alone, and a site's is that within a sphere whose radius is about 0.4 of its atom's shortest bond.", "A label such as Y1 counts that element's sites, in the structure's order.", "The polarisation is averaged over about 0.1 eV."], "caution": "Some of these results are doubtful; see the notes after them.", "structure": {"cell": {"a": 3.671, "c": 11.553}, "sites": [["Y", "1a", 0, 0, 0], ["Y", "2g", 0, 0, 0.3532], ["Mg", "2h", 0.5, 0.5, 0.1734], ["Zn", "1d", 0.5, 0.5, 0.5]], "relaxed_in": "r²SCAN", "starting_structure": "a calculated one from the Alexandria database"}, "values": {"magnetic_order": "ferromagnetic", "kind_of_order_is_decided_in_this_method": false, "net_moment_μB_per_formula_unit": 0.27, "magnetisation_T": 0.02, "site_moments_μB": {"Y1": 0.14}, "spin_polarisation_at_fermi_level_percent": 4, "list_of_orders": [{"order": "parallel spins", "energy_meV_per_magnetic_atom": 0}, {"order": "no moments", "energy_meV_per_magnetic_atom": 16.1}]}, "ground_state": {"method": "r²SCAN", "program": "dft", "energy_above_hull_meV_per_atom": 6}, "notes_on_the_results": {"notes": ["A rougher run with slight opposed spins ended close enough in energy to parallel spins that those may not be the lowest, so the kind of order isn't decided.", "By their coarse meshes of k-points, the list's energies can be several meV off.", "DFT often gives a metal weak moments that the real one lacks, so this one's may not be real.", "This is the lowest state found from eight collinear starts. The list's distances and energies, per magnetic atom, are from rougher runs with fewer k-points, on the structure relaxed from parallel spins. With the full k-points, and relaxed only where that promised a gain, the best other state lies 19.1 meV per magnetic atom higher. One rougher run, whose opposed spins are slight within the atomic spheres, ended 8.3 meV per magnetic atom above parallel spins, and isn't counted among the other states. So parallel spins may lead by less or not at all. The atoms that count as magnetic here are 1/3 of the Y."]}}